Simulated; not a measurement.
{"formula": "Li4Tb3TmSe8", "space_group": "R-3m", "property": "refractive index and optical absorption", "method": {"name": "r²SCAN by independent particles, moved to HSE06's gap, without excitons, local fields, phonons or spin–orbit coupling", "program": "our DFT code", "known_error": "We have no test with 4f electrons held in the core, and in our tests on 54 other crystals with direct gaps over 1.2 eV, it missed the refractive index measured below the gap by 3% on average."}, "notes": ["The 4f electrons of Tb and Tm are held in the core, so every transition from or to them is missing, and the real crystal can absorb light below these onsets.", "The onsets share the error of HSE06's gap. In our tests on six semiconductors with 4f electrons in the core, HSE06's gap was narrower than the measured one, mostly an edge of absorption, by 0.35 eV on average and by up to 0.6.", "The remaining notes are on the crystal's structure and ground state.", "Tb and Tm are calculated as trivalent, with their 4f electrons held in the core, so those moments and levels are left out. Their PAW files are pslibrary's, regenerated with an added f projector that was set by agreement with VASP.", "Tm's empty 4f level may really lie below the conduction band, and narrow the gap.", "The gap in r²SCAN is typically 20 to 30% too narrow, by our tests."], "structure": {"cell": {"a": 8.113, "c": 19.462}, "sites": [["Li", "3a", 0, 0, 0], ["Li", "9e", 0.5, 0, 0], ["Tb", "9d", 0.5, 0, 0.5], ["Tm", "3b", 0, 0, 0.5], ["Se", "6c", 0, 0, 0.251], ["Se", "18h", 0.1646, 0.8354, 0.5836]], "relaxed_in": "r²SCAN", "starting_structure": "a calculated one from the Alexandria database"}, "values": {"refractive_index_at_long_wavelengths": 2.48, "electronic_permittivity": 6.14, "refractive_index_at_589_nm": 2.65, "refractive_index_at_589_nm_by_polarisation": {"across c": 2.7, "along c": 2.55}, "birefringence_at_long_wavelengths": 0.111, "birefringence_at_589_nm": 0.153, "abbe_number": null, "onset_of_direct_absorption_at_1_per_μm_eV": 3.44, "onset_above_band_gap_eV": 1.12, "onset_of_direct_absorption_at_10_per_μm_eV": 3.5, "direct_absorption_at_589_nm_per_μm": 0, "efficiency_of_an_ideal_solar_cell_0.5_μm_thick_by_direct_absorption_percent": 1.6}, "ground_state": {"method": "r²SCAN", "program": "our DFT code", "energy_above_hull_meV_per_atom": 1, "magnetic_order_without_4f_moments": "none"}, "notes_on_the_results": {"notes": ["Every transition is moved up by 0.39 eV, which makes the least direct gap 2.33 eV, as in HSE06. That is also its band gap, to within 0.02 eV. The calculated cell is nearly 4 copies of a smaller one, whose bands it folds together, so the least direct gap here may be an indirect gap of that smaller cell.", "The transition across r²SCAN's least direct gap, at Γ in this cell's folded zone, is forbidden or nearly so: its Kane energy 2|p|²/m is under 0.01 eV. The first transition at that point whose mean Kane energy is 1 eV or more lies 1.16 eV higher.", "Direct absorption that is under 1 per μm, but can still matter in a thick piece, begins at the least direct gap of 2.33 eV.", "The polarisations' onsets lie close together: their spread, from where one reaches 1 per μm to where all do, is 0.01 eV.", "Up to 9 eV, the mean ε₂, smoothed by 0.1 eV, has peaks of 12 at 4.0 eV and 11 at 6.3 eV.", "The mean index rises by 0.1592 from 656 to 486 nm, for an Abbe number of 10.4, which doesn't count, since the crystal absorbs at or near those wavelengths.", "Sunlight (AM1.5G) offers 8.6 mA/cm² above the band gap of 2.32 eV, of which a film 500 nm thick on a mirror, with no reflection at its front, absorbs 0.9. With only the radiative loss of a perfect absorber with that gap, a film's efficiency would be 1.6%."]}, "run_times": {"this_property": ["Our DFT code, HSE06 single point with band energies (16 atoms, 3×3×3 k-mesh, bands at 3 k-points): 2.8 min on 16 vCPUs (Intel Xeon).", "Our DFT code, r²SCAN single point with independent-particle optics (16 atoms, 4×4×4 k-mesh, 181 bands, k·p interpolation between the k-points): 2.4 min on 4 vCPUs (Intel Xeon).", "Our DFT code, r²SCAN single point with independent-particle optics (16 atoms, 4×4×4 k-mesh, 1 k-point for the optics, 48 empty bands): 36 s on 4 vCPUs (Intel Xeon).", "Together these used 56 vCPU-minutes."]}}